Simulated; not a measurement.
{"formula": "GdPd2O4", "space_group": "I4_1/a", "property": "Bader charges", "method": {"name": "r²SCAN, with Bader's analysis of the density", "program": "our DFT code", "known_error": "In our tests on over 100 crystals, our DFT code's and VASP's mean charges of an element differed by 0.01 e in the median, and by about 0.3 e at most, in perchlorates, where our DFT code's match a calculation with all the electrons."}, "notes": ["A Bader charge is not an oxidation state: in a salt it's usually smaller, and in an alloy it also counts how the atoms share the space.", "Our own script averages the atoms' charges, and gives any maximum of the density on a bond between two like atoms of a non-metal or metalloid to those atoms.", "Electrons between the atoms, as in an electride, count as an atom's unless the density has a maximum there.", "The remaining notes are on the crystal's structure and ground state.", "Without a U, r²SCAN can turn an insulating oxide or halide with moments into a metal.", "r²SCAN can choose the wrong magnetic order in a metal."], "caution": "The crystal's structure or ground state is in some doubt; see the notes after the results.", "structure": {"origin_choice": 2, "cell": {"a": 5.789, "c": 10.089}, "sites": [["Gd", "4a", 0, 0.25, 0.125], ["Pd", "8d", 0, 0, 0.5], ["O", "16f", 0.1537, 0.0556, 0.3237]], "relaxed_in": "r²SCAN", "starting_structure": "a calculated one from the Materials Project"}, "values": {"mean_charges_e": {"Gd": 2.21, "Pd": 1.02, "O": -1.06}, "mean_basin_volumes_Å3": {"Gd": 13.7, "Pd": 13.5, "O": 10.9}}, "ground_state": {"method": "r²SCAN", "program": "our DFT code", "energy_above_hull_meV_per_atom": 0, "magnetic_order": "antiferromagnetic", "kind_of_order_is_decided_in_this_method": false}, "notes_on_the_results": {"notes": ["The remaining notes are on the crystal's structure and ground state.", "The magnetic order is undecided, since the lowest states are too close to rank with confidence."]}, "run_times": {"this_property": ["Our DFT code, r²SCAN single point with Bader charges (14 atoms, 576 k-points, spin-polarised): 91 s on 16 vCPUs (AMD EPYC)."]}}